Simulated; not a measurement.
{"formula": "AuAlSn", "space_group": "P4/nmm", "property": "Mössbauer parameters", "of": {"nucleus": "197Au"}, "method": {"name": "r²SCAN", "program": "dft", "known_error": "Those of linear gold(I) were 11 to 38% too small, and those of square-planar gold(III) up to 1.9 mm/s off, most of all where the measured one is near zero."}, "notes": ["Spin–orbit coupling is left out, which can move the gradients at and beside Au and Sn. In our tests it moved some heavy elements' by next to nothing, and Bi's in Bi₂Se₃ by over half.", "The line was fitted to shifts from −1.47 to +2.45 mm/s, so one outside that range may be further off.", "The remaining notes are on the crystal's structure and ground state.", "r²SCAN puts grey tin, the reference for Sn, about 0.1 eV per atom too far below white tin, the metal (against the real difference in Mehl et al., arXiv:2010.07168). So a metal's formation energy can be about 0.1 eV too high for each Sn atom, as our fit to measured intermetallics also finds, with a wide scatter. That changes its energy above the hull only where elemental Sn is a competing phase."], "values": {"sites": {"Au": {"isomer_shift_mm_per_s": null, "quadrupole_splitting_mm_per_s": -1.03, "Vzz_1e21_V_per_m2": -9.71, "asymmetry": 0, "Vzz_axis": "along c (towards a neighbouring Sn)"}}}, "structure": {"origin_choice": 2, "cell": {"a": 4.142, "c": 7.02}, "sites": [["Au", "2c", 0.25, 0.25, 0.2262], ["Al", "2a", 0.75, 0.25, 0], ["Sn", "2c", 0.25, 0.25, 0.6334]], "relaxed_in": "r²SCAN", "starting_structure": "a calculated one from the Alexandria database"}, "ground_state": {"method": "r²SCAN", "program": "dft", "energy_above_hull_meV_per_atom": 110, "magnetic_order": "none"}, "notes_on_the_results": {"notes": ["The parameters are for atoms at rest. Velocities are for the γ ray of 77.3 keV. The splitting has the sign of eQVzz, for the ground level's tabulated quadrupole moment Q of +547 mb (Stone, IAEA, INDC(NDS)-0833, 2021).", "At Au the isomer shift comes out as +4.45 mm/s.", "By Löwdin's projections in the DFT code, Au's d orbitals hold 9.54 electrons, and dxy + dx²−y² − (dxz + dyz)/2 − dz² is +0.04, with z along the axis of Vzz. These counts move charge from anions to cations, so they compare only between sites with like neighbours, and to about 0.03 electron. A positive imbalance makes Vzz more positive, but uneven p orbitals, which aren't counted, often outweigh it.", "The isomer shift is against a source in Pt, from the density at the nucleus by a straight line that is fitted to the measured shifts of 12 sites. It misses those by nearly a fifth of their range, so the shift isn't given as a value."]}, "run_times": {"this_property": ["r²SCAN single point with electric field gradients (6 atoms, 3,136 k-points): 30 s on 4 vCPUs (Intel Xeon).", "r²SCAN single point with electric field gradients on a coarser k-mesh as a check (6 atoms, 1,452 k-points): 28 s on 4 vCPUs (Intel Xeon).", "r²SCAN single point (6 atoms, 720 k-points): 23 s on 4 vCPUs (Intel Xeon).", "Together these used 5.4 vCPU-minutes."]}}